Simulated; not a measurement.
{"formula": "Sr2Ag3ZnSn4", "space_group": "P-4m2", "property": "relaxed structure and formation energy", "method": {"name": "r²SCAN", "program": "dft", "known_error": "On alloys and other crystals with few anions or none in our tests, it missed measured formation enthalpies by 0.05 eV per atom and volumes by 1.5% on average. Its competing phases and elements may have used any of our builds. Put on one zero, their energies agreed within 0.13 meV per atom in nine of ten, but about one magnetic run in fifty ended in another state."}, "notes": ["A learned potential took the relaxation's first steps, and DFT finished it. No distortion of lower symmetry was looked for, except any that an order of spins or orbitals brings, so the crystal may be unstable against one.", "The values with spin–orbit coupling rest on a further run, with no atom moved. All the others leave it out.", "The hull is built from a list of measured and predicted phases of these elements, in the same method. Most of those were relaxed by a learned potential and then loosely by DFT, which in a few left the potential's cell as it was.", "In our tests the cohesive energies of 22 transition metals missed by 0.4 eV per atom on average, and a compound carries its elements' errors in proportion.", "The states at the Fermi level are averaged over about 0.1 eV.", "A label such as Ag1 counts that element's sites, in the structure's order.", "The formation energy is relative to fcc Sr (ferromagnetic in r²SCAN, unlike the real metal; the moments lower that metal by about 8 meV per Sr atom), fcc Ag, hcp Zn and grey Sn.", "Our list of phases has no other structure of this formula, so none was compared.", "r²SCAN puts grey tin, the reference for Sn, about 0.1 eV per atom too far below white tin, the metal (against the real difference in Mehl et al., arXiv:2010.07168). So a metal's formation energy can be about 0.1 eV too high for each Sn atom, as our fit to measured intermetallics also finds, with a wide scatter. That changes its energy above the hull only where elemental Sn is a competing phase."], "values": {"formation_energy_eV_per_atom": -0.377, "energy_above_hull_meV_per_atom": 8, "cohesive_energy_eV_per_atom": 3.05, "band_gap_eV": 0.0, "states_at_fermi_level_per_eV_per_atom": 0.34, "unenhanced_sommerfeld_coefficient_mJ_per_K2_per_mol_of_atoms": 0.81, "density_g_per_cm3": 6.86, "volume_Å3_per_atom": 25.16, "magnetic_order": "none", "formation_energy_with_spin_orbit_eV_per_atom": -0.378, "band_gap_with_spin_orbit_eV": 0.0, "states_at_fermi_level_with_spin_orbit_per_eV_per_atom": 0.34, "dimensions_of_bonding": 3, "is_polar": false, "nearest_neighbours_Å": {"Ag–Sn": 2.71, "Zn–Sn": 2.77, "Sr–Sn": 3.51}, "neighbours": {"Sr": "8 Sn (4 at 3.51 and 4 at 3.84 Å), 6 Ag (4 at 3.53 and 2 at 3.69 Å) and 2 Zn at 3.69 Å [1 more Sn at 4.44 Å]", "Ag1": "4 Sn at 2.77 Å, 4 Zn at 3.25 Å and 4 Sr at 3.69 Å", "Ag2": "5 Sn (1 at 2.71 and 4 at 2.86 Å) and 4 Sr at 3.53 Å", "Zn": "4 Sn at 2.77 Å, 4 Ag at 3.25 Å and 4 Sr at 3.69 Å", "Sn1 and Sn2": "4 Ag at 2.86 Å, 4 Sn at 3.25 Å and 4 Sr at 3.84 Å [distorted cuboctahedron]", "Sn3": "3 Ag (1 at 2.71 and 2 at 2.77 Å), 2 Zn at 2.77 Å and 4 Sr at 3.51 Å"}, "lowest_mixture_of_other_formulas": [{"formula": "SrAg2Sn2", "space_group": "I4/mmm", "share_of_atoms": 0.75, "formation_energy_eV_per_atom": -0.381, "structure_is_from": "the Materials Project"}, {"formula": "SrZn2Sn2", "space_group": "P2_1/m", "share_of_atoms": 0.25, "formation_energy_eV_per_atom": -0.401, "structure_is_from": "the Materials Project"}], "energy_above_that_mixture_meV_per_atom": 8}, "structure": {"cell": {"a": 4.592, "c": 11.932}, "sites": [["Sr", "2g", 0, 0.5, 0.2421], ["Ag", "1a", 0, 0, 0], ["Ag", "2g", 0, 0.5, 0.6428], ["Zn", "1b", 0.5, 0.5, 0], ["Sn", "1c", 0.5, 0.5, 0.5], ["Sn", "1d", 0, 0, 0.5], ["Sn", "2g", 0, 0.5, 0.8698]], "relaxed_in": "r²SCAN", "before_relaxation": {"source": "a calculated one from the Alexandria database", "space_group": "P-4m2", "cell": {"a": 4.675, "c": 11.832}, "sites": [["Sr", "2g", 0, 0.5, 0.2415], ["Ag", "1a", 0, 0, 0], ["Ag", "2g", 0, 0.5, 0.6411], ["Zn", "1b", 0.5, 0.5, 0], ["Sn", "1c", 0.5, 0.5, 0.5], ["Sn", "1d", 0, 0, 0.5], ["Sn", "2g", 0, 0.5, 0.8703]]}}, "notes_on_the_results": {"notes": ["No lower state came from starting with parallel spins."]}, "run_times": {"relaxation_and_ground_state": ["The learned potential PET-MAD, first guess at the structure, which DFT may not use (10 atoms): 10 s on 4 vCPUs (AMD EPYC).", "r²SCAN single point, 5 runs (10 atoms): from 10 s to 18 s (both of those: 128 k-points, spin-polarised, light settings) on 4 vCPUs (AMD EPYC), summing to 72 s.", "r²SCAN relaxation (10 atoms, 144 k-points, 6 steps): 16 s on 4 vCPUs (AMD EPYC).", "r²SCAN relaxation (10 atoms, 384 k-points, 5 steps): 16 s on 16 vCPUs (AMD EPYC).", "r²SCAN single point with band energies (10 atoms, 196 k-points, bands at 101 k-points): 17 s on 16 vCPUs (AMD EPYC).", "r²SCAN single point with density of states (10 atoms, 147 k-points, 1,176-point k-mesh for the density of states): 14 s on 16 vCPUs (AMD EPYC).", "r²SCAN+SOC single point with density of states (10 atoms, 147 k-points, 1,176-point k-mesh for the density of states): 63 s on 16 vCPUs (AMD EPYC).", "Together these used 36 vCPU-minutes."]}}